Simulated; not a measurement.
{"material": "KTaO₃/SrHfO₃ on SrHfO₃(001)", "family": "junctions of perovskite oxides", "design": {"substrate": "SrHfO3", "face": "001", "first": "KTaO3", "second": "SrHfO3"}, "junction": "KTaO₃/SrHfO₃ on SrHfO₃(001)", "structure": "perovskite", "substrate": "SrHfO₃", "face": "(001)", "method": {"program": "dft", "version": "0.2.0 for most permittivities and relaxations of superlattices", "settings": "PAW at 520 eV. Each layer is relaxed in r²SCAN as a strained bulk crystal. Its band edges are those of a dielectric-dependent hybrid, which is PBE0 with its share of exact exchange set once to the inverse of the layer's electronic permittivity in r²SCAN. r²SCAN adds the shifts from a finer k-mesh and from spin–orbit coupling. The potentials at the atoms of an r²SCAN superlattice line up the two layers, whose middles are held while the interfaces relax, and the barriers are the mean of its two interfaces'."}, "check_against_measurements": {"summary": "The barrier for holes was compared with five measured junctions (Schafranek et al., 2011; Treske et al., 2015; Baniecki et al., 2017; Kim et al., 2019; Hoffmann et al., 2026), which are too few for a verdict. Two of the five are photoemission values that their authors think 0.3 and 0.4 eV too small, and two more junctions were left out since laboratories disagree. Its mean error was 0.58 eV in a value, more than the measured values' mean size of 0.34 eV, and 0.43 eV in a change between two junctions, which beats predicting no change (0.73 eV) only through one of the five. Two barriers calculated as 1.1 eV were measured as 0.16 and 0.30 eV, and one calculated as −0.54 eV as 0.15 eV. HSE06, which hadn't been chosen beforehand, did better on the same five, with 0.37 eV in a value and 0.16 eV in a change. The barrier for electrons did worse than predicting no change, with a mean error of 1.2 eV on six junctions, whose values were derived from valence offsets and gaps, or from tunnelling fits that their authors call underestimates (Kim et al., 2017 and 2019; Cho et al., 2021). Alloys and the gaps are unchecked.", "properties": {"barrier for holes": {"bar": "missed, with too few cases, an error in a change of 0.43 eV, against a bar of 0.35 and 0.73 for predicting no change, and an error in a value of 0.58 eV, against a bar of 0.17", "least_change_taken_as_resolved": "0.75 eV"}}, "failed": {"barrier for electrons": "an error in a change of 0.83 eV, against a bar of 0.13 and 0.27 for predicting no change"}}, "warnings": "An alloy is one small ordered cell, the interfaces are undoped, and the atoms don't vibrate. Whether a layer could be grown, or would relax its strain, separate or take another structure, is untested. Each bulk layer keeps a centre of inversion, so a ferroelectric is calculated unpolarised. The superlattice's free planes can polarise. In five junctions with a titanate, barring their moves in the plane changed the r²SCAN line-up by up to 0.05 eV. Relaxed in the DFT code's r²SCAN, eleven alloys' lattice constants lay from 0.1% below to 0.8% above the interpolated ones, so an alloy's strains can be out by that much. Two B cations in equal amounts are in rock-salt order, whose gap may be far from a random alloy's. The layers share an AO plane at one interface and a BO₂ plane at the other, and the barriers are the mean of the two. Those planes leave no charge even where the cations' valences differ, so any electron gas is left out.", "definitions": "The barrier for electrons is the second layer's conduction edge less the first's, and that for holes is the first's valence edge less the second's. Of the four methods, the last is the result, and the only one that the check against measurements speaks of. The substrate only sets the lattice in the plane. Strain is positive under tension, against a lattice that in an alloy is interpolated linearly between calculated ones.", "barriers_from_the_first_layer_into_the_second_eV": {"r²SCAN": {"electrons": 2.072, "holes": 0.239}, "HSE06": {"electrons": 2.144, "holes": 0.307}, "dielectric-dependent hybrid": {"electrons": 2.277, "holes": 0.563}, "that hybrid with spin–orbit coupling": {"electrons": 2.356, "holes": 0.513}}, "calculated_alignment": "straddling (type I)", "layers": [{"material": "KTaO₃", "is_an_ordered_model_of_an_alloy": false, "strains_along_the_cell_vectors_in_the_plane_percent": [2.43, 2.43], "principal_strains_in_the_plane_percent": [2.43, 2.43], "strain_along_the_growth_percent": -0.81, "mean_bonds_A": {"Ta–O": 2.022}, "mean_B_O_B_angles_degrees": {"in the plane": 180.0, "across the plane": 180.0}, "electronic_permittivity_r2scan": 4.99, "share_of_exact_exchange": 0.2, "orbitals_of_the_edges_r2scan": {"valence": {"O 2p": 1.0}, "conduction": {"Ta 5d": 1.0}}, "gap_eV": {"r²SCAN": 2.45, "HSE06": 3.391, "dielectric-dependent hybrid": 3.701, "that hybrid with spin–orbit coupling": 3.568}, "structure_before_relaxing_A": {"symbols": ["O", "O", "O", "O", "O", "O", "O", "O", "O", "O", "O", "O", "Ta", "Ta", "Ta", "Ta", "K", "K", "K", "K"], "cell": [[5.78, 0.0, 0.0], [0.0, 5.78, 0.0], [0.0, 0.0, 7.865969]], "positions": [[1.3005, 1.5895, -0.196659], [4.1905, 1.3005, 0.196659], [1.5895, 4.4795, -0.196659], [4.4795, 4.1905, 0.196659], [0.288985, 0.0, 1.966492], [2.601015, 2.89, 1.966492], [1.3005, 1.5895, 4.129644], [4.1905, 1.3005, 3.736325], [1.5895, 4.4795, 4.129644], [4.4795, 4.1905, 3.736325], [-0.288985, 0.0, 5.899477], [3.178985, 2.89, 5.899477], [0.0, 0.0, 0.0], [2.89, 2.89, 0.0], [0.0, 0.0, 3.932984], [2.89, 2.89, 3.932984], [2.89, 0.0, 1.966492], [0.0, 2.89, 1.966492], [2.89, 0.0, 5.899477], [0.0, 2.89, 5.899477]]}, "structure_after_relaxing_A": {"symbols": ["O", "O", "O", "O", "O", "O", "O", "O", "O", "O", "O", "O", "Ta", "Ta", "Ta", "Ta", "K", "K", "K", "K"], "cell": [[5.78, 0.0, 0.0], [0.0, 5.78, 0.0], [0.0, 0.0, 7.91509]], "positions": [[1.445002, 1.444998, 7.915083], [4.335002, 1.445002, 7e-06], [1.444998, 4.334998, 7.915083], [4.334998, 4.335002, 7e-06], [2.1e-05, 0.0, 1.978772], [2.889979, 2.89, 1.978772], [1.445002, 1.444998, 3.957552], [4.335002, 1.445002, 3.957538], [1.444998, 4.334998, 3.957552], [4.334998, 4.335002, 3.957538], [5.779979, -0.0, 5.936317], [2.890021, 2.89, 5.936317], [0.0, 0.0, 0.0], [2.89, 2.89, 0.0], [0.0, 0.0, 3.957545], [2.89, 2.89, 3.957545], [2.89, 1.1e-05, 1.978772], [-0.0, 2.890011, 1.978772], [2.89, -1.1e-05, 5.936317], [0.0, 2.889989, 5.936317]]}}, {"material": "SrHfO₃", "is_an_ordered_model_of_an_alloy": false, "strains_along_the_cell_vectors_in_the_plane_percent": [0.0, 0.0], "principal_strains_in_the_plane_percent": [0.0, 0.0], "strain_along_the_growth_percent": -0.1, "mean_bonds_A": {"Hf–O": 2.082}, "mean_B_O_B_angles_degrees": {"in the plane": 158.0, "across the plane": 157.3}, "electronic_permittivity_r2scan": 4.08, "share_of_exact_exchange": 0.245, "orbitals_of_the_edges_r2scan": {"valence": {"O 2p": 0.979, "Hf 5p": 0.009, "Hf 4f": 0.009}, "conduction": {"O 2p": 0.023, "Hf 5d": 0.977}}, "gap_eV": {"r²SCAN": 4.762, "HSE06": 5.842, "dielectric-dependent hybrid": 6.542, "that hybrid with spin–orbit coupling": 6.437}, "structure_before_relaxing_A": {"symbols": ["O", "O", "O", "O", "O", "O", "O", "O", "O", "O", "O", "O", "Hf", "Hf", "Hf", "Hf", "Sr", "Sr", "Sr", "Sr"], "cell": [[5.78, 0.0, 0.0], [0.0, 5.78, 0.0], [0.0, 0.0, 8.174]], "positions": [[1.3005, 1.5895, -0.204354], [4.1905, 1.3005, 0.204354], [1.5895, 4.4795, -0.204354], [4.4795, 4.1905, 0.204354], [0.288995, 0.0, 2.0435], [2.601005, 2.89, 2.0435], [1.3005, 1.5895, 4.291354], [4.1905, 1.3005, 3.882646], [1.5895, 4.4795, 4.291354], [4.4795, 4.1905, 3.882646], [-0.288995, 0.0, 6.1305], [3.178995, 2.89, 6.1305], [0.0, 0.0, 0.0], [2.89, 2.89, 0.0], [0.0, 0.0, 4.087], [2.89, 2.89, 4.087], [2.89, 0.0, 2.0435], [0.0, 2.89, 2.0435], [2.89, 0.0, 6.1305], [0.0, 2.89, 6.1305]]}, "structure_after_relaxing_A": {"symbols": ["O", "O", "O", "O", "O", "O", "O", "O", "O", "O", "O", "O", "Hf", "Hf", "Hf", "Hf", "Sr", "Sr", "Sr", "Sr"], "cell": [[5.78, 0.0, 0.0], [0.0, 5.78, 0.0], [0.0, 0.0, 8.165971]], "positions": [[1.258834, 1.631939, 7.868337], [4.148834, 1.258061, 0.297634], [1.631166, 4.521939, 7.868337], [4.521166, 4.148061, 0.297634], [0.401186, 0.085236, 2.041493], [2.488814, 2.975236, 2.041493], [1.258834, 1.631939, 4.380619], [4.148834, 1.258061, 3.785352], [1.631166, 4.521939, 4.380619], [4.521166, 4.148061, 3.785352], [5.378814, -0.085236, 6.124478], [3.291186, 2.804764, 6.124478], [0.0, -0.0, 0.0], [2.89, 2.89, 0.0], [0.0, -0.0, 4.082985], [2.89, 2.89, 4.082985], [2.920669, -0.14694, 2.041493], [-0.030669, 2.74306, 2.041493], [2.859331, 0.14694, 6.124478], [0.030669, 3.03694, 6.124478]]}}], "superlattice": {"thicknesses_A": {"KTaO₃": 21.8, "SrHfO₃": 26.5}, "atoms_held": [1, 3, 6, 8, 11, 14, 17, 20, 23, 26, 29, 31, 34, 36, 39, 42, 45, 48, 51, 53, 56, 59, 63, 66, 70, 73, 76, 79, 82, 85, 89, 92, 95, 98, 102, 105, 108, 111, 115, 118], "structure_before_relaxing_A": {"symbols": ["O", "O", "O", "O", "O", "O", "O", "O", "O", "O", "O", "O", "O", "O", "O", "O", "O", "O", "O", "O", "O", "O", "O", "O", "O", "O", "O", "O", "O", "O", "O", "O", "O", "Ta", "Ta", "Ta", "Ta", "Ta", "Ta", "Ta", "Ta", "Ta", "Ta", "Ta", "K", "K", "K", "K", "K", "K", "K", "K", "K", "K", "K", "O", "O", "O", "O", "O", "O", "O", "O", "O", "O", "O", "O", "O", "O", "O", "O", "O", "O", "O", "O", "O", "O", "O", "O", "O", "O", "O", "O", "O", "O", "O", "O", "O", "O", "O", "O", "O", "O", "O", "Hf", "Hf", "Hf", "Hf", "Hf", "Hf", "Hf", "Hf", "Hf", "Hf", "Hf", "Hf", "Hf", "Sr", "Sr", "Sr", "Sr", "Sr", "Sr", "Sr", "Sr", "Sr", "Sr", "Sr", "Sr", "Sr"], "cell": [[5.78, 0.0, 0.0], [0.0, 5.78, 0.0], [0.0, 0.0, 48.305903]], "positions": [[1.445002, 1.444998, 48.305896], [1.445002, 1.444998, 7.915083], [1.445002, 1.444998, 15.830173], [4.335002, 1.445002, 7.915097], [4.335002, 1.445002, 15.830187], [1.444998, 4.334998, 48.305896], [1.444998, 4.334998, 7.915083], [1.444998, 4.334998, 15.830173], [4.334998, 4.335002, 7.915097], [4.334998, 4.335002, 15.830187], [2.1e-05, 0.0, 1.978772], [2.1e-05, 0.0, 9.893862], [2.1e-05, 0.0, 17.808952], [2.889979, 2.89, 1.978772], [2.889979, 2.89, 9.893862], [2.889979, 2.89, 17.808952], [1.445002, 1.444998, 3.957552], [1.445002, 1.444998, 11.872642], [1.445002, 1.444998, 19.787732], [4.335002, 1.445002, 3.957538], [4.335002, 1.445002, 11.872628], [4.335002, 1.445002, 19.787718], [1.444998, 4.334998, 3.957552], [1.444998, 4.334998, 11.872642], [1.444998, 4.334998, 19.787732], [4.334998, 4.335002, 3.957538], [4.334998, 4.335002, 11.872628], [4.334998, 4.335002, 19.787718], [5.779979, 0.0, 5.936317], [5.779979, 0.0, 13.851407], [2.890021, 2.89, 5.936317], [2.890021, 2.89, 13.851407], [2.890021, 2.89, 21.766497], [0.0, 0.0, 0.0], [0.0, 0.0, 7.91509], [0.0, 0.0, 15.83018], [2.89, 2.89, 7.91509], [2.89, 2.89, 15.83018], [0.0, 0.0, 3.957545], [0.0, 0.0, 11.872635], [0.0, 0.0, 19.787725], [2.89, 2.89, 3.957545], [2.89, 2.89, 11.872635], [2.89, 2.89, 19.787725], [2.89, 1.1e-05, 1.978772], [2.89, 1.1e-05, 9.893862], [2.89, 1.1e-05, 17.808952], [0.0, 2.890011, 1.978772], [0.0, 2.890011, 9.893862], [0.0, 2.890011, 17.808952], [2.89, 5.779989, 5.936317], [2.89, 5.779989, 13.851407], [0.0, 2.889989, 5.936317], [0.0, 2.889989, 13.851407], [0.0, 2.889989, 21.766497], [1.258834, 1.631939, 23.510356], [1.258834, 1.631939, 31.676327], [1.258834, 1.631939, 39.842298], [4.148834, 1.258061, 24.105624], [4.148834, 1.258061, 32.271595], [4.148834, 1.258061, 40.437566], [4.148834, 1.258061, 0.297634], [1.631166, 4.521939, 23.510356], [1.631166, 4.521939, 31.676327], [1.631166, 4.521939, 39.842298], [4.521166, 4.148061, 24.105624], [4.521166, 4.148061, 32.271595], [4.521166, 4.148061, 40.437566], [4.521166, 4.148061, 0.297634], [0.401186, 0.085236, 25.849483], [0.401186, 0.085236, 34.015454], [0.401186, 0.085236, 42.181425], [2.488814, 2.975236, 25.849483], [2.488814, 2.975236, 34.015454], [2.488814, 2.975236, 42.181425], [1.258834, 1.631939, 28.188609], [1.258834, 1.631939, 36.35458], [1.258834, 1.631939, 44.520551], [4.148834, 1.258061, 27.593342], [4.148834, 1.258061, 35.759313], [4.148834, 1.258061, 43.925284], [1.631166, 4.521939, 28.188609], [1.631166, 4.521939, 36.35458], [1.631166, 4.521939, 44.520551], [4.521166, 4.148061, 27.593342], [4.521166, 4.148061, 35.759313], [4.521166, 4.148061, 43.925284], [5.378814, 5.694764, 21.766497], [5.378814, 5.694764, 29.932468], [5.378814, 5.694764, 38.098439], [5.378814, 5.694764, 46.26441], [3.291186, 2.804764, 29.932468], [3.291186, 2.804764, 38.098439], [3.291186, 2.804764, 46.26441], [0.0, 0.0, 23.80799], [0.0, 0.0, 31.973961], [0.0, 0.0, 40.139932], [2.89, 2.89, 23.80799], [2.89, 2.89, 31.973961], [2.89, 2.89, 40.139932], [2.89, 2.89, 0.0], [0.0, 0.0, 27.890975], [0.0, 0.0, 36.056946], [0.0, 0.0, 44.222917], [2.89, 2.89, 27.890975], [2.89, 2.89, 36.056946], [2.89, 2.89, 44.222917], [2.920669, 5.63306, 25.849483], [2.920669, 5.63306, 34.015454], [2.920669, 5.63306, 42.181425], [5.749331, 2.74306, 25.849483], [5.749331, 2.74306, 34.015454], [5.749331, 2.74306, 42.181425], [2.859331, 0.14694, 21.766497], [2.859331, 0.14694, 29.932468], [2.859331, 0.14694, 38.098439], [2.859331, 0.14694, 46.26441], [0.030669, 3.03694, 29.932468], [0.030669, 3.03694, 38.098439], [0.030669, 3.03694, 46.26441]]}, "structure_after_relaxing_A": {"symbols": ["O", "O", "O", "O", "O", "O", "O", "O", "O", "O", "O", "O", "O", "O", "O", "O", "O", "O", "O", "O", "O", "O", "O", "O", "O", "O", "O", "O", "O", "O", "O", "O", "O", "Ta", "Ta", "Ta", "Ta", "Ta", "Ta", "Ta", "Ta", "Ta", "Ta", "Ta", "K", "K", "K", "K", "K", "K", "K", "K", "K", "K", "K", "O", "O", "O", "O", "O", "O", "O", "O", "O", "O", "O", "O", "O", "O", "O", "O", "O", "O", "O", "O", "O", "O", "O", "O", "O", "O", "O", "O", "O", "O", "O", "O", "O", "O", "O", "O", "O", "O", "O", "Hf", "Hf", "Hf", "Hf", "Hf", "Hf", "Hf", "Hf", "Hf", "Hf", "Hf", "Hf", "Hf", "Sr", "Sr", "Sr", "Sr", "Sr", "Sr", "Sr", "Sr", "Sr", "Sr", "Sr", "Sr", "Sr"], "cell": [[5.78, 0.0, 0.0], [0.0, 5.78, 0.0], [0.0, 0.0, 48.305903]], "positions": [[1.397854, 1.416042, 48.057903], [1.445002, 1.444998, 7.915083], [1.420032, 1.420665, 15.821179], [4.335002, 1.445002, 7.915097], [4.311588, 1.470178, 15.84001], [1.40257, 4.379168, 48.05592], [1.444998, 4.334998, 7.915083], [1.420463, 4.359008, 15.818292], [4.334998, 4.335002, 7.915097], [4.311614, 4.311071, 15.837662], [0.083327, -0.001582, 1.960539], [2.1e-05, 0.0, 9.893862], [-0.008327, -0.007123, 17.806717], [2.862392, 2.88878, 2.028484], [2.889979, 2.89, 9.893862], [2.810675, 2.89288, 17.794751], [1.45526, 1.469075, 3.986508], [1.445002, 1.444998, 11.872642], [1.455457, 1.397606, 19.85809], [4.358644, 1.417084, 3.944992], [4.335002, 1.445002, 11.872628], [4.313689, 1.459173, 19.723145], [1.455992, 4.320308, 3.986552], [1.444998, 4.334998, 11.872642], [1.453523, 4.381952, 19.865413], [4.358774, 4.368317, 3.945057], [4.334998, 4.335002, 11.872628], [4.296451, 4.342748, 19.747195], [5.787752, 0.000636, 5.936479], [5.779979, 0.0, 13.851407], [2.923434, 2.891204, 5.949357], [2.890021, 2.89, 13.851407], [2.995618, 2.839483, 21.705652], [-0.042605, 0.025594, -0.013709], [0.0, 0.0, 7.91509], [0.148851, -0.001064, 15.826261], [2.89, 2.89, 7.91509], [3.034787, 2.890383, 15.828257], [-0.145384, 0.002537, 3.964559], [0.0, 0.0, 11.872635], [0.126688, 0.009265, 19.79097], [2.724153, 2.894378, 3.960783], [2.89, 2.89, 11.872635], [3.040087, 2.903216, 19.77942], [2.843316, 0.015611, 1.993766], [2.89, 1.1e-05, 9.893862], [2.963393, 0.004757, 17.776619], [-0.062279, 2.903906, 1.996777], [0.0, 2.890011, 9.893862], [0.083113, 2.892255, 17.797646], [2.850864, 5.783175, 5.952992], [2.89, 5.779989, 13.851407], [-0.048663, 2.892312, 5.952649], [0.0, 2.889989, 13.851407], [0.051446, 2.916338, 21.79934], [1.328095, 1.58202, 23.697181], [1.258834, 1.631939, 31.676327], [1.254494, 1.634422, 39.849364], [4.18619, 1.268613, 23.990419], [4.148834, 1.258061, 32.271595], [4.141861, 1.251748, 40.432996], [4.371959, 1.418112, -0.010701], [1.705972, 4.568058, 23.586274], [1.631166, 4.521939, 31.676327], [1.633641, 4.525729, 39.847207], [4.512927, 4.178341, 24.057589], [4.521166, 4.148061, 32.271595], [4.526722, 4.141884, 40.432223], [4.35654, 4.384135, -0.019505], [0.353312, 0.038719, 25.855566], [0.401186, 0.085236, 34.015454], [0.375852, 0.082386, 42.180039], [2.53992, 2.991532, 25.854914], [2.488814, 2.975236, 34.015454], [2.508401, 2.977648, 42.174251], [1.256067, 1.637205, 28.163851], [1.258834, 1.631939, 36.35458], [1.195413, 1.68753, 44.457816], [4.141217, 1.244472, 27.595316], [4.148834, 1.258061, 35.759313], [4.110257, 1.219522, 43.984473], [1.643252, 4.527247, 28.189697], [1.631166, 4.521939, 36.35458], [1.681987, 4.577056, 44.463764], [4.547874, 4.123785, 27.625546], [4.521166, 4.148061, 35.759313], [4.553775, 4.114722, 43.994117], [5.567354, 5.780689, 21.699047], [5.381557, 5.700791, 29.936898], [5.378814, 5.694764, 38.098439], [5.524079, 5.749207, 46.283866], [3.290109, 2.79618, 29.936817], [3.291186, 2.804764, 38.098439], [3.164163, 2.829996, 46.251839], [0.053423, -0.023312, 23.82485], [0.0, 0.0, 31.973961], [-0.004959, 0.000376, 40.13335], [2.885721, 2.885349, 23.830822], [2.89, 2.89, 31.973961], [2.892543, 2.890593, 40.133468], [2.873782, 2.921251, -0.017426], [-0.002089, -0.002707, 27.897532], [0.0, 0.0, 36.056946], [0.01551, -0.007611, 44.212807], [2.902371, 2.895419, 27.897355], [2.89, 2.89, 36.056946], [2.867222, 2.881012, 44.214213], [2.920106, 5.65914, 25.806586], [2.920669, 5.63306, 34.015454], [2.912334, 5.630544, 42.185525], [5.767755, 2.750383, 25.828749], [5.749331, 2.74306, 34.015454], [5.752671, 2.741935, 42.188158], [2.967664, 0.070742, 21.811224], [2.861049, 0.149827, 29.928928], [2.859331, 0.14694, 38.098439], [2.892392, 0.07888, 46.29961], [0.033759, 3.036084, 29.923588], [0.030669, 3.03694, 38.098439], [-0.032761, 2.959885, 46.299464]]}}, "run_times": ["r²SCAN relaxation of a strained layer in the DFT code, 4 runs (20 atoms): 20 to 96 s each on 16 vCPUs (AMD EPYC, Intel Xeon).", "r²SCAN bands and permittivity of a strained layer in the DFT code, 2 runs (20 atoms): 63 to 124 s each on 16 vCPUs (Intel Xeon).", "r²SCAN, HSE06, dielectric-dependent hybrid and spin–orbit levels of a strained layer in the DFT code, 2 runs (20 atoms): 128 to 177 s each on 16 vCPUs (AMD EPYC, Intel Xeon).", "r²SCAN relaxation of the superlattice (120 atoms): 310 s on 16 vCPUs (Intel Xeon)."]}